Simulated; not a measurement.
{"material": "amorphous La₅₀Nb₂₅Ta₂₅ oxide", "family": "optical oxide films and glasses", "design": {"base": "La", "second": "Nb", "second_percent": 25, "third": "Ta", "third_percent": 25, "fourth": null, "fourth_percent": 0}, "nominal_atomic_percent": {"La": 16.67, "Nb": 8.33, "O": 66.67, "Ta": 8.33}, "method": "One cell of this glass, which learned potentials quenched from the melt and DFT then relaxed. One cell's values scatter about the glass's. Springs kept the hot anions from pairing. So fast a quench leaves more disorder than a real glass has, and the composition may really crystallise or unmix. VASP then calculated the cells in r²SCAN+rVV10 at one k-point, without spin. A cell counts as relaxed if no force is over 0.15 eV/Å. A learned potential proposes how the ions follow a strain or a field, and directions in which it slides are pinned. That can leave one cell's modulus a fifth too high. The moduli are Voigt's averages, an upper bound. Neighbours are counted within 1.32 times the cation's usual distance to its three nearest anions, and their means are over the cations. The mean bond length averages each kind of bond's median. The formation energy is from the elements' crystals and molecules, whose runs had their own cutoff and k-meshes, with no correction. The electrons' responses are plain r²SCAN's. The spectrum is of independent electrons on a finer mesh, with the empty bands raised by HSE06's shift. Tauc's line is fitted where α is 30,000 to 200,000 per cm, and no gap is given where it ends well below the cells' lowest transitions. The index is at 633 nm, from ε∞ in a finite field, with that spectrum's dispersion.", "check_against_measurements": {"summary": "Against measurements on dense films and bulk glasses of oxides and oxynitrides, this method's mean error, and its root-mean-square error in a change, were: density 1% low and 5% (45 cases); Young's modulus 18% low and 21% (29 cases); index 1% high and 3% (34 cases); dielectric constant κ 3% low and 37% (76 cases); Tauc gap 13% low and 23% (31 cases, and 1 with no value). Over amorphous materials of all sorts, they were 1% high and 2% for 50 bond lengths, and 1% high and 13% for 53 coordination numbers. No formation energy or thermal conductivity was compared.", "properties": {"density": {"bar": "met", "least_change_taken_as_resolved": "12%"}, "Young's modulus": {"bar": "missed, with an error in a change of 21% (23% among films), against a bar of 11% and 64% for predicting no change", "least_change_taken_as_resolved": "26%"}, "refractive index": {"bar": "missed, with an error in a change of 4.1% among films, against a bar of 3.5% and 19% for predicting no change", "least_change_taken_as_resolved": "7%"}, "dielectric constant κ": {"bar": "missed, with an error in a change of 37% (45% among films), against a bar of 15% and 90% for predicting no change", "least_change_taken_as_resolved": "57%"}, "Tauc gap": {"bar": "missed, with an error in a change of 23%, against a bar of 9% and 39% for predicting no change", "least_change_taken_as_resolved": "26%"}, "mean bond length": {"bar": "missed, with an error in a change of 2.7% among films, against a bar of 2% and 22% for predicting no change", "least_change_taken_as_resolved": "4%"}, "mean coordination number": {"bar": "missed, with an error in a change of 13% (15% among films), against a bar of 10% and 69% for predicting no change", "least_change_taken_as_resolved": "17%"}}}, "known_limit": "In the comparison with measurements, five of nine films with much La or Zr had a calculated κ of 1.6 to 1.8 times the measured one, though two of LaLuO₃ had a third too little. So a rise in κ that comes from adding either may not be real.", "atoms_in_the_cell": {"La": 16, "Nb": 8, "O": 64, "Ta": 8}, "density_g_per_cm3": 6.447, "youngs_modulus_gpa": 102.238, "mean_coordination": 6.531, "mean_bond_length_angstrom": 2.268, "formation_energy_ev_per_atom": -3.432, "bulk_modulus_gpa": 100.738, "shear_modulus_gpa": 38.411, "failures": [], "structure_from_the_learned_potential": {"cubic_cell_side_angstrom": 11.246, "positions_angstrom": {"La": [[7.644, 6.001, 10.929], [1.217, 0.954, 3.829], [11.019, 9.243, 5.948], [5.199, 1.235, 4.262], [10.175, 4.068, 4.958], [10.763, 4.557, 8.972], [2.627, 6.776, 7.592], [5.44, 7.153, 2.461], [10.951, 9.76, 1.494], [7.605, 2.154, 7.03], [2.833, 10.84, 8.108], [9.498, 2.488, 1.543], [3.693, 3.115, 9.422], [3.358, 10.541, 0.885], [8.901, 10.069, 9.224], [6.068, 8.991, 6.03]], "Nb": [[0.752, 8.219, 9.915], [6.992, 2.226, 10.343], [11.149, 1.162, 7.056], [10.742, 6.0, 1.578], [2.217, 4.069, 3.166], [5.956, 4.903, 5.828], [7.145, 10.474, 1.27], [0.778, 1.11, 10.814]], "O": [[10.385, 0.676, 5.184], [10.02, 5.606, 11.193], [4.367, 10.254, 10.001], [7.117, 0.158, 3.043], [7.55, 1.061, 0.622], [7.374, 0.267, 5.604], [1.168, 9.739, 3.782], [1.924, 4.919, 4.883], [6.846, 9.446, 8.151], [0.864, 7.266, 0.535], [3.67, 5.289, 2.339], [7.915, 4.484, 6.167], [1.353, 11.199, 6.249], [7.014, 9.865, 10.669], [5.771, 5.481, 4.182], [1.5, 9.756, 10.952], [3.385, 2.078, 7.253], [9.953, 0.47, 2.549], [6.886, 8.351, 3.955], [3.431, 4.766, 11.043], [2.707, 7.19, 10.041], [0.116, 2.82, 10.999], [4.203, 8.292, 4.231], [9.022, 6.695, 4.833], [8.555, 9.37, 1.718], [0.566, 3.128, 3.173], [2.705, 1.125, 10.347], [2.028, 8.361, 5.925], [0.871, 2.648, 5.95], [9.941, 2.643, 7.348], [3.485, 7.833, 1.314], [10.037, 10.948, 7.444], [3.11, 2.706, 4.487], [10.492, 7.584, 2.6], [10.395, 0.159, 10.874], [1.226, 0.551, 1.361], [5.825, 2.984, 5.752], [4.107, 10.47, 5.938], [8.593, 5.721, 8.717], [10.375, 5.491, 6.772], [9.297, 9.598, 4.244], [7.839, 1.076, 9.148], [0.8, 1.107, 8.711], [1.174, 9.135, 8.312], [7.945, 6.835, 1.968], [0.518, 6.6, 8.891], [4.131, 4.921, 6.641], [3.39, 11.065, 3.418], [6.082, 3.016, 8.836], [5.197, 2.474, 11.235], [8.212, 3.505, 10.844], [4.409, 8.431, 7.956], [9.182, 8.161, 7.226], [1.919, 4.321, 7.934], [5.842, 7.371, 10.398], [5.975, 5.123, 1.008], [10.252, 8.578, 10.46], [6.658, 6.636, 6.664], [5.511, 9.73, 1.636], [3.055, 2.829, 1.939], [9.884, 4.699, 2.59], [1.275, 5.241, 1.732], [8.7, 2.312, 4.013], [5.716, 2.858, 2.715]], "Ta": [[8.667, 6.381, 6.955], [2.598, 3.492, 6.289], [2.639, 6.395, 0.53], [5.559, 8.922, 9.438], [4.772, 3.739, 1.441], [8.614, 7.874, 3.427], [2.946, 9.527, 4.689], [8.739, 0.388, 4.152]]}}, "structure_relaxed_by_dft": {"cubic_cell_side_angstrom": 11.188, "positions_angstrom": {"La": [[7.649, 5.917, 10.812], [1.207, 0.937, 3.797], [10.973, 8.975, 5.98], [5.159, 1.231, 4.277], [10.084, 3.869, 4.924], [10.776, 4.473, 8.925], [2.724, 6.688, 7.614], [5.376, 7.125, 2.396], [10.992, 9.682, 1.49], [7.565, 2.144, 7.068], [2.782, 10.723, 8.049], [9.553, 2.483, 1.47], [3.644, 3.102, 9.389], [3.375, 10.471, 0.836], [8.966, 10.056, 9.129], [6.103, 8.969, 5.936]], "Nb": [[0.683, 8.14, 9.825], [6.909, 2.2, 10.332], [11.029, 1.129, 7.001], [10.455, 6.07, 1.63], [2.124, 4.108, 3.138], [5.951, 4.887, 5.762], [7.147, 10.373, 1.243], [0.807, 1.047, 10.719]], "O": [[10.096, 1.288, 5.177], [10.006, 5.463, 11.13], [4.432, 10.243, 9.899], [7.029, 0.039, 3.045], [7.46, 1.013, 0.652], [7.28, 0.372, 5.561], [1.194, 9.637, 3.767], [1.89, 4.88, 4.882], [6.885, 9.435, 8.042], [0.74, 7.249, 0.551], [3.609, 5.332, 2.321], [7.908, 4.443, 6.076], [1.22, 11.141, 6.111], [7.11, 9.721, 10.597], [5.764, 5.441, 4.103], [1.479, 9.735, 10.818], [3.358, 2.006, 7.241], [10.011, 0.44, 2.629], [6.879, 8.232, 3.816], [3.343, 4.784, 11.01], [2.593, 7.198, 10.035], [0.26, 2.798, 10.846], [4.209, 8.206, 4.221], [9.046, 6.851, 4.909], [8.595, 9.337, 1.771], [0.531, 3.07, 3.149], [2.716, 1.08, 10.201], [2.107, 8.366, 6.026], [0.869, 2.656, 6.032], [9.891, 2.604, 7.575], [3.361, 7.856, 1.363], [9.843, 10.871, 7.133], [3.058, 2.66, 4.477], [10.604, 7.646, 2.788], [10.294, 0.204, 10.902], [1.283, 0.532, 1.344], [5.79, 2.975, 5.746], [4.118, 10.439, 5.887], [8.548, 5.546, 8.662], [10.348, 5.394, 6.685], [9.231, 9.652, 4.344], [7.677, 1.0, 9.127], [0.701, 0.874, 8.674], [0.903, 9.21, 8.27], [8.404, 6.748, 1.857], [0.514, 6.6, 8.715], [4.127, 4.904, 6.596], [3.402, 10.98, 3.368], [6.052, 3.069, 8.84], [5.125, 2.452, 0.032], [8.177, 3.439, 10.816], [4.439, 8.397, 7.888], [9.203, 8.047, 7.362], [1.974, 4.287, 7.96], [5.85, 7.307, 10.277], [5.965, 5.133, 1.03], [10.128, 8.489, 10.436], [6.661, 6.609, 6.597], [5.504, 9.603, 1.537], [2.982, 2.871, 1.929], [9.867, 4.645, 2.641], [1.17, 5.31, 1.841], [8.44, 2.338, 3.589], [5.606, 2.871, 2.734]], "Ta": [[8.663, 6.296, 6.927], [2.61, 3.446, 6.257], [2.516, 6.373, 0.624], [5.621, 8.896, 9.348], [4.704, 3.761, 1.445], [8.694, 7.956, 3.432], [2.953, 9.463, 4.656], [8.646, 0.499, 4.076]]}}, "run_times": ["melt and quench on the learned potential PET-MAD-S 1.6 (with VASP's single points, to correct its pressure), 6 runs (96 atoms): 4,579 to 12,215 s each on 4 vCPUs (AMD EPYC, Intel Xeon).", "r²SCAN+rVV10 relaxation in VASP, 6 runs (96 atoms): 1,414 to 3,035 s each on 16 vCPUs (AMD EPYC, Intel Xeon).", "r²SCAN response to a field in VASP, 4 runs (96 atoms): 3,461 to 5,443 s each on 16 vCPUs (AMD EPYC, Intel Xeon).", "r²SCAN+rVV10 force constants in VASP, 4 runs (96 atoms): 636 to 1,487 s each on 16 vCPUs (AMD EPYC, Intel Xeon).", "r²SCAN+rVV10 elastic constants in VASP, 6 runs (96 atoms): 1,183 to 3,279 s each on 16 vCPUs (AMD EPYC, Intel Xeon).", "HSE06 levels in VASP, 4 runs (96 atoms): 460 to 683 s each on 16 vCPUs (AMD EPYC).", "r²SCAN optical spectrum in VASP, 4 runs (96 atoms): 1,153 to 1,601 s each on 16 vCPUs (AMD EPYC).", "r²SCAN response to a field in VASP (again, by damped steps, as the Born charges had missed their sum rule) (96 atoms): 5,849 s on 16 vCPUs (AMD EPYC)."]}